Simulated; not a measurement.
{"formula": "Cs6SI2Cl2", "space_group": "C2/m", "property": "band gap", "method": {"name": "HSE06, without phonons or spin–orbit coupling, but for the values that name the coupling", "program": "dft", "known_error": "In our tests on 150 semiconductors to which it gave 1 to 4 eV, HSE06 missed the measured gap by 0.3 eV on average, and was up to about 1 eV too narrow in ionic ones."}, "notes": ["The change that spin–orbit coupling makes to the gap is from HSE06 made self-consistent with it.", "Coordinates of k are in the reciprocal axes of the conventional cell."], "structure": {"cell": {"a": 8.75, "b": 15.025, "c": 9.286, "beta": 108.08}, "sites": [["Cs", "4i", 0.2418, 0, 0.7871], ["Cs", "8j", 0.2247, 0.1667, 0.2045], ["S", "2a", 0, 0, 0], ["I", "4h", 0, 0.1733, 0.5], ["Cl", "4g", 0, 0.3384, 0]], "relaxed_in": "r²SCAN+rVV10", "starting_structure": "a calculated one from the Alexandria database"}, "values": {"band_gap_eV": 2.72, "gap_type": "direct", "valence_top_at": "Γ", "conduction_bottom_at": "Γ", "least_direct_gap_eV": 2.72, "band_gap_with_spin_orbit_eV": 2.72, "least_direct_gap_with_spin_orbit_eV": 2.72}, "ground_state": {"method": "r²SCAN+rVV10", "program": "dft", "energy_above_hull_meV_per_atom": 81, "band_gap_eV": 2.09, "band_gap_with_spin_orbit_eV": 2.08, "magnetic_order": "none"}, "notes_on_the_results": {"notes": ["The valence bands are as high at the zone-boundary point k = (0.5, 0.5, 0), to within 0.01 eV."]}, "run_times": {"this_property": ["HSE06 single point with band energies (11 atoms, 3×3×3 k-mesh, bands at 6 k-points): 35 s on 32 vCPUs (Intel Xeon).", "HSE06 single point with band energies (11 atoms, 8 k-points, bands at 1 k-point): 18 s on 16 vCPUs (Intel Xeon).", "HSE06+SOC single point with band energies (11 atoms, 8 k-points, bands at 1 k-point): 33 s on 16 vCPUs (AMD EPYC).", "Together these used 32 vCPU-minutes."]}}